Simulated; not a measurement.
{"formula": "Ba2YCu3O7", "space_group": "Pmmm", "property": "the phonon spectrum, its stability, and the vibrational entropy and zero-point energy", "method": {"name": "harmonic phonons, starting from the crystal as relaxed in r²SCAN", "program": "dft", "settings": {"functional": "r2SCAN"}, "run_in": "r²SCAN", "by_quantity": ["standard entropy: r²SCAN, harmonic, at 298 K", "heat capacity: r²SCAN, harmonic, at constant volume, at 298 K", "highest phonon at Γ without LO–TO splitting: r²SCAN, harmonic"], "in_general": "Force constants come from frozen waves, after relaxing the crystal again if the functional is another, and the LO–TO splitting from Born charges. Anharmonicity is left out, so a structure that heat keeps stable can have imaginary modes. Soft modes depend strongly on the cell, and therefore on the functional. Nine in ten simple crystals' entropies lie within 6% of measured ones (76 tests; CRC Handbook; Robie and Hemingway, 1995). The DFT code gives the forces and Born charges. Our own scripts find the force constants and frequencies at the calculated wavevectors. phonopy interpolates between them, and the scripts sum over its modes.", "caveats": ["The ground state's runs didn't search the filling of the open d or f shell, so a state of lower energy, perhaps with a gap, may have been missed."]}, "notes": ["Dispersion: every mode's frequency in cm⁻¹ along three lines from Γ, in the reciprocal axes of the conventional cell, up to the wave that doubles the primitive cell. A point with * is interpolated. On a superlattice under 10 Å across, a low mode with * can be off by half or more, as one was in HfVGe."], "structure": {"cell": {"a": 3.819, "b": 3.869, "c": 11.639}, "sites": [["Ba", "2q", 0, 0, 0.318], ["Y", "1a", 0, 0, 0], ["Cu", "1h", 0.5, 0.5, 0.5], ["Cu", "2t", 0.5, 0.5, 0.1455], ["O", "1d", 0.5, 0, 0.5], ["O", "2r", 0, 0.5, 0.1221], ["O", "2s", 0.5, 0, 0.1224], ["O", "2t", 0.5, 0.5, 0.3411]], "relaxed_in": "r²SCAN", "starting_structure": "a measured one from the Crystallography Open Database"}, "values": {"has_no_imaginary_phonon_by_r²SCAN": true, "lowest_optical_phonon_at_Γ_(negative_if_imaginary)_by_r²SCAN_in_cm⁻¹": 63, "highest_phonon_at_Γ_without_the_LO_shift_by_r²SCAN_in_cm⁻¹": 576, "lowest_phonon_among_the_waves_that_double_the_cell_(negative_if_imaginary)_by_r²SCAN_in_cm⁻¹": 35, "most_imaginary_phonon_(negative_or_0_if_there_is_none)_by_r²SCAN_in_cm⁻¹": 0, "top_of_the_phonon_spectrum_by_r²SCAN_in_cm⁻¹": 576, "mean_phonon_frequency_by_r²SCAN_in_cm⁻¹": 270, "ratio_of_the_lowest_phonon_gap's_upper_edge_to_its_lower_(1_if_there_is_no_gap)_by_r²SCAN": 1, "zero-point_energy_by_r²SCAN_in_meV_per_atom": 50.2, "vibrational_entropy_at_298_K_by_r²SCAN_in_J/(K·mol_of_atoms)": 24.6, "harmonic_heat_capacity_at_298_K_by_r²SCAN_in_J/(K·mol_of_atoms)": 21.2}, "notes_on_the_results": {"notes": ["Harmonic phonons with r²SCAN, by frozen waves at 8 distinct wavevectors, interpolated by phonopy from a superlattice that is at least 7 Å across. The softest waves were calculated again with more k-points. The electrons are smeared by 0.15 eV, which weakens any anomaly that comes from the Fermi surface.", "Stability: no mode is imaginary at the wavevectors that were calculated, and the interpolation finds none between them, though it can miss a weak instability to a uniform strain.", "At Γ the 36 optical modes run from 63 to 576 cm⁻¹. No mode elsewhere is higher.", "On the zone's boundary, where a wave doubles the cell, the lowest mode at the softest points is 35 cm⁻¹ at q = (0, 0, 1/2), 81 cm⁻¹ at q = (1/2, 0, 1/2), 83 cm⁻¹ at q = (0, 1/2, 0) and 83 cm⁻¹ at q = (0, 1/2, 1/2). The softest has 34% of its kinetic energy on Ba, 27% on Cu, 21% on Y and 18% on O, and moves the atoms mostly along a. Here q is in the reciprocal axes of the conventional cell.", "The spectrum has no gap wider than 6 cm⁻¹.", "The mean frequency is 270 cm⁻¹. By element it is 110 for Ba, 166 for Y, 220 for Cu and 352 for O. At 298 K the root-mean-square displacement along one axis, averaged over all directions, is 0.077 Å for Ba, 0.069 Å for Y, 0.074 Å for Cu and 0.091 Å for O. On a superlattice under 10 Å across they may be off by 5% or more, since it has few of the long waves on which they rest.", "The zero-point energy is 50.2 meV per atom, and the vibrational free energy, with it, is 14 meV per atom at 298 K, −90 at 600 K and −285 at 1000 K. At 298 K the entropy is 24.6 and the heat capacity at constant volume 21.2 J/(K·mol of atoms), which is 85% of 3R. These leave out anharmonicity, thermal expansion, the electrons' part and the spins' part.", "Along (ζ, 0, 0), ζ = 0: 0 (×3), 63, 78, 79, 79, 108, 109, 116, 137, 139, 144, 146, 148, 154, 176, 181, 186, 210, 216, 249, 281, 307, 320, 341, 342, 355, 361, 364, 381, 413, 471, 485, 532, 539, 559, 569, 576; ζ = 1/4*: 54, 71, 75, 88, 89, 108, 113, 122, 128, 138, 145, 150, 159 (×2), 163, 165, 181, 208, 214, 218, 245, 276, 309, 316, 322, 334, 347, 360, 369, 379, 389, 413, 470, 478, 516, 519, 528, 529, 555; ζ = 1/2: 88, 91, 94, 94, 95, 101, 122, 131, 134, 142, 146, 159, 162, 167, 188, 194, 212, 226, 234, 270, 276, 280, 324, 328, 336, 341, 344, 356, 377, 386, 394, 447, 448, 455, 470, 484, 506, 520, 548.", "Along (0, ζ, 0), ζ = 0: as above; ζ = 1/4*: 59, 69, 77, 79, 93, 109, 114, 122, 126, 135, 155, 157, 160, 160, 163, 185, 197, 203, 207, 215, 223, 237, 292, 293, 334, 346, 358, 370, 375, 392, 400, 411, 452, 478, 486, 505, 551, 559, 569; ζ = 1/2: 83, 87, 87, 99, 104, 107, 120, 134, 135, 141, 145, 161, 172, 187, 195, 196, 205, 245, 253, 257, 262, 267, 271, 305, 333, 335, 359, 364, 368, 402, 406, 428, 435, 446, 447, 513, 543, 549, 561.", "Along (0, 0, ζ), ζ = 0: as above; ζ = 1/4*: 19, 21, 35, 54, 62, 84, 90, 93, 108, 124, 136, 137, 139, 148, 154, 155, 176, 181, 187, 210, 216, 252, 281, 307, 317, 341, 342, 355, 361, 365, 381, 415, 471, 483, 532, 539, 559, 569, 576; ζ = 1/2: 35, 40, 41, 45, 65, 70, 87, 94, 108, 131 (×2), 135, 139, 148, 155, 159, 176, 181, 189, 210, 216, 256, 281, 307, 315, 342, 342, 355, 360, 365, 381, 417, 471, 482, 532, 539, 558, 569, 576."]}, "run_times": {"this_calculation": ["r²SCAN single point, 73 runs (spin-polarised): from 27 s (26 atoms, 128 k-points) to 52 min (52 atoms, 160 k-points) on 16 vCPUs, summing to 9.3 h.", "phonopy, phonon spectrum and thermal properties from given force constants (13 atoms): 2 s on 4 vCPUs (AMD EPYC).", "phonopy, phonon dispersion from given force constants (13 atoms): 1 s on 4 vCPUs (AMD EPYC).", "Together these used 149 vCPU-hours."]}}